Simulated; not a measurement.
{"formula": "Ba6Te3SeS2", "space_group": "C2/m", "property": "point defect", "of": {"defect": "Se vacancy"}, "method": {"name": "HSE06 supercell at one k-point, with the atoms held where r²SCAN+rVV10 left them after a search in PBEsol, and corrected for its size", "program": "VASP 6.6.1, with our DFT code for the band gap and the permittivities, and pydefect 0.10.1 for the correction", "known_error": "Seven anion vacancies' levels were 0.5 eV from measured ones on average."}, "notes": ["Charges from +2 to 0 were calculated, in a supercell of 48 atoms whose images lie 12.6 Å apart. There, at one mean-value k-point, away from Γ, VASP relaxed six defect structures with PBEsol, and then, with r²SCAN+rVV10, the best at each charge that the defect held. A relaxation stops, often at its first step in the second functional, once it is predicted to gain under 4 meV more in the first or 8 meV in the second, and that gain is counted. One that runs out of steps may have up to 50 meV left. The size correction (after Kumagai and Oba) uses a static permittivity of 12.1 to 12.3 by axis.", "The remaining notes are on the crystal's structure and ground state.", "The gap in r²SCAN+rVV10 is typically 20 to 30% too narrow, by our tests.", "With spin–orbit coupling a gap in r²SCAN+rVV10 is usually too narrow, so it needn't be nearer the real one than the gap without."], "caution": "Some of these results are doubtful; see the notes after them.", "structure": {"cell": {"a": 8.233, "b": 14.259, "c": 8.277, "beta": 109.37}, "sites": [["Ba", "4i", 0.2376, 0, 0.729], ["Ba", "8j", 0.246, 0.3306, 0.73], ["Te", "2a", 0, 0, 0], ["Te", "4g", 0, 0.3351, 0], ["Se", "2d", 0, 0.5, 0.5], ["S", "4h", 0, 0.167, 0.5]], "relaxed_in": "r²SCAN+rVV10", "starting_structure": "a calculated one from the Alexandria database"}, "values": {"host_band_gap_eV": 2.35, "stable_charges": [2, 1, 0], "further_charges_may_be_stable": true, "transition_levels": [{"charges": "+2/+1", "above_valence_band_eV": 1.18, "below_conduction_band_eV": 1.17}, {"charges": "+1/0", "above_valence_band_eV": 2.23, "below_conduction_band_eV": 0.12}]}, "ground_state": {"method": "r²SCAN+rVV10", "program": "our DFT code", "energy_above_hull_meV_per_atom": 26, "magnetic_order": "none"}, "notes_on_the_results": {"notes": ["VASP then ran HSE06 on three of the defect's structures and on the perfect cell, with the atoms held. Those are the states that were stable in r²SCAN or might become so, and the hybrid hasn't tested any other charge. The valence-band top is the perfect cell's highest level, moved by r²SCAN's step from its k-point to the true top, and the gap of 2.3 eV is HSE06's by our DFT code. These values leave out spin–orbit coupling, which narrows the ground state's gap by 0.23 eV.", "As the Fermi level rises through the gap, the defect's charge goes from +2 to +1, then 0. (+2/+1) lies 1.18 eV above the valence-band top and 1.17 eV below the conduction-band bottom. (+1/0) lies 2.23 eV above the valence-band top and 0.12 eV below the conduction-band bottom. No negative state was found to be stable in the gap.", "Counting from the valence-band top, the study from r²SCAN+rVV10's energies, in the same gap, has (+2/+1) at 1.05 eV; (+1/0) at 2.25 eV.", "At a charge of +2, its 6 nearest Ba (at first 3.32 Å away) move about 0.2 Å outwards. At a charge of +1, with one unpaired electron and 77% of the atoms' spin on six Ba, its 6 nearest Ba (at first 3.32 Å away) move about 0.05 Å outwards. At a charge of 0, its 6 nearest Ba (at first 3.32 Å away) move by under 0.05 Å on average.", "No run was made at a negative charge, since the search stops where PBEsol shows no level of the defect's own for more electrons, so such a state isn't ruled out."]}, "run_times": {"this_property": ["Our DFT code, r²SCAN single point, 2 runs (12 atoms): 15 s (3×3×3 k-mesh) and 36 s (100 k-points) on 4 vCPUs (AMD EPYC).", "Our DFT code, r²SCAN single point with band energies, 3 runs (12 atoms, 3×3×3 k-mesh): from 11 s (bands at 47 k-points) to 21 s (bands at 75 k-points) on 16 vCPUs (AMD EPYC), summing to 43 s.", "Our DFT code, HSE06 single point with band energies (12 atoms, 3×3×3 k-mesh, bands at 3 k-points): 3.8 min on 16 vCPUs (Intel Xeon).", "Our DFT code, r²SCAN single point with band energies (12 atoms, 36 k-points, bands at 4 k-points): 29 s on 4 vCPUs (Intel Xeon).", "Our DFT code, r²SCAN DFPT Γ-point phonons, permittivity and Born charges with their ground state (12 atoms, 32 k-points, further k-points of its own for the field's response): 98 s on 16 vCPUs (Intel Xeon).", "pydefect, finite-size charge corrections, 8 runs: 2 to 4 s each on 4 vCPUs, summing to 21 s.", "Its runs, timed or not, include those on the perfect crystal, and the semilocal search for the defect's structures."]}}